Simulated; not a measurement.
{"formula": "FeCl2F", "space_group": "Pnna", "property": "magnetic ground state among collinear orders", "method": {"name": "r²SCAN+U (U = 2.5 eV on Fe)", "program": "dft", "known_error": "On oxides and halides with a U in our tests, it told rightly whether a magnet has a net moment or is an antiferromagnet in 158 of 184, missed measured ordered moments by 0.3 μB on average, and gave an order to 10 of 11 that really have none. Its competing phases and elements may have used any of our builds. Put on one zero, their energies agreed within 0.13 meV per atom in nine of ten, but about one magnetic run in fifty ended in another state."}, "notes": ["The moments are spins alone, and a site's is that within a sphere whose radius is about 0.4 of its atom's shortest bond.", "In our tests on five chlorides and bromides, the gap in r²SCAN with a U was up to 1.5 eV too narrow. We have tested no fluoride, whose gap may be several eV too narrow."], "caution": "Some of these results are doubtful; see the notes after them.", "structure": {"cell": {"a": 6.148, "b": 5.386, "c": 9.432}, "sites": [["Fe", "4c", 0.25, 0, 0.1049], ["Cl", "8e", 0.0765, 0.2373, 0.922], ["F", "4d", 0.1721, 0.25, 0.25]], "relaxed_in": "r²SCAN+U (U = 2.5 eV on Fe)", "starting_structure": "a calculated one from the Open Quantum Materials Database"}, "values": {"magnetic_order": "antiferromagnetic", "kind_of_order_is_decided_in_this_method": true, "net_moment_μB_per_formula_unit": 0.0, "site_moments_μB": {"Fe": [3.91, -3.91], "Cl": [0.22, -0.22]}, "list_of_orders": [{"order": "the ground state's order (spins opposed in none of the Fe–Fe pairs at 3.65 Å, all at 3.85 Å and all at 7.21 Å)", "energy_meV_per_magnetic_atom": -39}, {"order": "spins opposed in half of the Fe–Fe pairs at 3.65 Å, all at 3.85 Å and all at 7.21 Å", "energy_meV_per_magnetic_atom": -38}, {"order": "spins opposed in half of the Fe–Fe pairs at 3.65 Å, all at 3.85 Å and none at 7.21 Å", "energy_meV_per_magnetic_atom": -37}, {"order": "spins opposed in all of the Fe–Fe pairs at 3.65 Å, all at 3.85 Å and all at 7.21 Å", "energy_meV_per_magnetic_atom": -34}, {"order": "parallel spins", "energy_meV_per_magnetic_atom": 0}]}, "ground_state": {"method": "r²SCAN+U", "program": "dft", "energy_above_hull_meV_per_atom": 74}, "notes_on_the_results": {"notes": ["By their coarse meshes of k-points, the list's energies can be several meV off.", "Spins are parallel out to 3.66 Å, and opposed in all of the Fe–Fe pairs at 3.84 Å and in none at 5.39 Å. The spins form alternating (010) layers, 2.7 Å apart. The pairs that F bridges at over 140° are Fe–F–Fe at 3.84 Å (152°), all opposed.", "This is the lowest state found from 15 collinear starts. The list's distances and energies, per Fe, are from rougher runs with fewer k-points, on the structure relaxed from parallel spins. With the two compared states relaxed and with the full k-points, this state lies 40 meV per Fe below parallel spins. The list leaves out further states, from −23 up."]}}